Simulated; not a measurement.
{"step": "Ge• + H₂ → Ge–H + H", "site": "a dangling bond on Ge, backed by three Ge", "place": "0.7 Å into the Ge from interface 1, the upper (001) face of Ge under Al₂O₃", "stack": "Al₂O₃ on Ge(001)", "series": ["a molecule that passivates one dangling bond and frees an H atom (at H104, a dangling bond on Ge, backed by three Ge) in a stack of Al₂O₃ on Ge(001), by the molecule", "the step X• + H₂ → X–H + H (X is the site's own atom), at the dangling bonds in a stack of Al₂O₃ on Ge(001)"], "model": "The clean cell has 242 atoms and is 11.4 × 11.4 Å in the plane. It repeats 17 Å of Ge and 13 Å of amorphous Al₂O₃, with no vacuum. The cell is a periodic stack of 17 Å of Ge(001), at its own r²SCAN lattice in the plane, and 13 Å of amorphous Al₂O₃, of about 3.1 g/cm³. The channel's two faces have 25 Ge–O and 4 Ge–H bonds, and 2 Ge–Ge between their own atoms. The film has just enough oxygen to close every shell. The learned potentials NEP89 and PET-MAD melted the film and cooled it over about 140 ps, with restraints that kept the faces' chosen bonds, the layers and a small dipole, and kept it from crystallising. It was chosen from several such quenches for a clean gap and a weak field in the channel, in r²SCAN. r²SCAN made and undid 12 defects in it, to let it settle, and relaxed its atoms and its period. A real interface has many local structures, and this is only one model. ", "method": "Plane-wave PAW DFT in our DFT code, with waves that fade out about a cutoff of 510 eV and end at 561, the one k-point (¼, ¼, ¼) and 0.01 eV of Gaussian smearing. A model of springs sketched routes for this step, with its possible partners and the sides from which they meet. A learned potential followed those, and proposed 3 routes. The meta-GGA r²SCAN took a single point at each one's top, and relaxed the ends of each, with all atoms free in a fixed lattice. It ran a climbing-image nudged elastic band of five inner images on 2 of them, and the one with about the lowest top is given, with a preference for the named bonds and for low ends. The screened hybrid HSE06 then relaxed that route's ends and band again. The values in the double range-separated hybrid HISS and the long-range corrected hybrid LC-ωPBE are single points on HSE06's structures. The values in r²SCAN+rVV10 and the GGA RPBE are single points on r²SCAN's structures. The periodic images of each stage's fitted dipole are removed by this study's own model of layered dielectrics. Every functional's start, top and end were solved with a search for lower electronic states. This is one step at one site of one model, and another mechanism can be lower. The energies have no vibrations, tunnelling or temperature.", "known_errors": "Against 10 measured activation energies of H₂'s reaction with dangling bonds and of the H's loss, with zero-point terms, HSE06 was 0.35 eV off on average (16% of their size). That missed our marks, but beat predicting no change between like cases. The others' mean misses were: HISS 0.36 eV (17%), r²SCAN 0.39 eV (18%). At the Si and Ge of a channel, its barriers counted from H₂ in the gas were on average 0.33 eV too low (21%), and its energies to free an H atom 0.48 eV too high (18%). Some of the measured barriers count from H₂ dissolved in the oxide, which could move that first error by 0.1 eV (6%) either way. Those are all in Si, SiGe, SiC or SiO₂, and no other material's, passivant's or step's energy was checked. In 162 cases drawn at random, a wider search from another seed found a top over 0.1 eV lower in r²SCAN for 11, by up to 1.05 eV (65% of its barrier). In 124 cases, VASP's r²SCAN barrier on the same structures differed by 0.01 eV on average (0.9%). A site alone was relaxed once from the clean stack's structure, with no search for lower forms. ", "notes": ["In HSE06 and r²SCAN the H that is given off ends bonded to O189, and not as a free atom.", "In HSE06, HISS, LC-ωPBE, r²SCAN, r²SCAN+rVV10 and RPBE the start has an electron in the stack's own bands, or on atoms further from the site. Its energy then may depend on this thin cell, so no barrier or reaction energy uses it.", "In HSE06, HISS, r²SCAN, r²SCAN+rVV10 and RPBE the end has an electron in the stack's own bands, or on atoms further from the site. Its energy then may depend on this thin cell, so no barrier or reaction energy uses it.", "In LC-ωPBE the end has spin or a change of bonds elsewhere in the stack. Its energy then depends on this thin cell, so no barrier or reaction energy uses it."], "conventions": "The reaction energy is the end's less the start's. Each is this route's own local minimum, with the reactants or the products side by side, and their lowest form can lie well under it. Atoms keep their numbers in the clean stack, but for added ones and the site's own H, which follow those, and z runs across the layers. Each near atom is given in one periodic image, so a bond may cross the cell's edge. An IAO charge is an atom's charge in our DFT code's intrinsic atomic orbitals.", "bonds_in_HSE06": {"broken": ["Ge93–O189", "Al147–O234", "O220–Al229", "H243–H244"], "formed": ["Ge93–H243", "Al123–O220", "Al160–O234", "O189–H244"]}, "paths": {"HSE06": {"distance_along_it_angstrom": [0.0, 0.89, 1.7, 3.06, 4.47, 5.43, 6.66], "uncorrected_energy_eV": [0.0, 0.03, 0.02, 0.45, 0.94, -0.52, -0.82], "lengths_angstrom": {"Ge93–O189": [1.88, 1.87, 1.89, 2.38, 3.08, 3.2, 3.53], "Ge93–H243": [3.0, 2.81, 3.22, 2.96, 2.18, 1.57, 1.52], "Al123–O220": [2.85, 2.85, 2.81, 2.27, 2.06, 2.11, 2.06], "Al147–O234": [1.98, 1.98, 2.08, 2.8, 2.92, 2.84, 2.87], "Al160–O234": [2.65, 2.65, 2.56, 2.17, 2.12, 2.12, 2.11], "O189–H244": [3.1, 2.98, 2.48, 2.09, 1.46, 0.96, 0.96], "O220–Al229": [1.96, 1.96, 2.02, 2.36, 2.45, 2.44, 2.45], "H243–H244": [0.74, 0.74, 0.74, 0.75, 0.86, 1.7, 2.29]}}, "r²SCAN": {"distance_along_it_angstrom": [0.0, 0.68, 1.85, 3.14, 4.52, 5.56, 6.72], "uncorrected_energy_eV": [0.0, 0.01, 0.05, 0.48, 0.96, -0.47, -0.73], "lengths_angstrom": {"Ge93–O189": [1.88, 1.89, 1.9, 2.42, 3.12, 3.24, 3.55], "Ge93–H243": [3.01, 2.97, 3.27, 2.99, 2.22, 1.55, 1.52], "Al123–O220": [2.85, 2.85, 2.82, 2.28, 2.06, 2.12, 2.07], "Al147–O234": [1.99, 1.99, 2.19, 2.82, 2.95, 2.86, 2.91], "Al160–O234": [2.66, 2.65, 2.53, 2.18, 2.12, 2.14, 2.11], "O189–H244": [3.1, 3.04, 2.43, 2.08, 1.48, 0.96, 0.96], "O220–Al229": [1.98, 1.98, 2.06, 2.37, 2.44, 2.43, 2.44], "H243–H244": [0.74, 0.74, 0.74, 0.75, 0.85, 1.69, 2.32]}}}, "hydrogen's_vibrations_in_r²SCAN": {"moving_atoms_with_all_others_held": ["H243", "H244"], "harmonic_modes_per_cm": {"start": [198, 271, 340, 419, 536, 4380], "top": ["680i", 314, 703, 1056, 1178, 2646], "end": [437, 484, 588, 918, 2170, 3729]}, "zero_point_energy_to_add_eV": {"barrier": {"H": -0.015, "D": -0.011}, "reverse_barrier": {"H": -0.151, "D": -0.107}, "reaction_energy": {"H": 0.135, "D": 0.096}}}, "electrons_in_HSE06": {"gap of Ge, eV": 0.67, "start": {"iao_charges": {"H243": 0.02, "H244": 0.0, "Ge93": 0.5}, "hirshfeld_spins": {"Ge93": 0.07, "Ge87": 0.05, "Ge94": 0.04, "Ge71": 0.04}}, "top": {"iao_charges": {"H243": -0.13, "H244": 0.17, "Ge93": 0.18}, "hirshfeld_spins": {"Ge93": 0.31, "Ge94": 0.1, "Ge87": 0.07, "H243": 0.05}, "localised orbitals over the valence edge of Ge": [{"eV": -0.18, "spin": "up", "filling": 1.0, "largest_shares": {"Ge93": 0.24, "Ge94": 0.09, "Ge87": 0.07, "H243": 0.06}}, {"eV": 0.59, "spin": "down", "filling": 0.0, "largest_shares": {"Ge93": 0.15, "Ge94": 0.07, "Ge87": 0.05, "Ge85": 0.04}}]}, "end": {"iao_charges": {"H243": -0.03, "H244": 0.41, "Ge93": 0.1}, "hirshfeld_spins": {"Ge92": 0.03, "Ge71": 0.03, "Ge65": 0.03, "Ge74": 0.03}}}, "ends_in_HSE06": {"start": [{"atom": "H243", "bonds_angstrom": {"H244": 0.744}}, {"atom": "H244", "bonds_angstrom": {"H243": 0.744}}, {"atom": "Ge93", "bonds_angstrom": {"O189": 1.877, "Ge82": 2.513, "Ge94": 2.547, "Ge87": 2.582}, "bond_angles_degrees": [91.0, 98.6, 103.0, 106.9, 122.2, 132.5]}], "end": [{"atom": "H243", "bonds_angstrom": {"Ge93": 1.518}}, {"atom": "H244", "bonds_angstrom": {"O189": 0.956}}, {"atom": "Ge93", "bonds_angstrom": {"H243": 1.518, "Ge82": 2.421, "Ge87": 2.425, "Ge94": 2.525}, "bond_angles_degrees": [105.4, 109.7, 109.9, 109.9, 110.2, 111.6]}]}, "near_atoms_in_HSE06_angstrom": {"start": {"H244": [-1.49, -0.69, -0.75], "H243": [-1.25, -0.16, -0.28], "O189": [1.29, 0.17, 0.33], "Ge93": [1.47, 0.1, -1.54], "Al147": [1.15, -1.11, 1.62], "O208": [-0.7, -1.54, 1.76], "Al153": [2.08, 1.84, 0.79], "O131": [1.08, 2.64, -0.43], "Al169": [-0.55, -2.92, 0.69], "O234": [1.16, -2.61, 0.33], "O103": [-1.57, -3.06, -0.64], "O101": [-1.67, 2.99, -0.48], "Ge82": [-0.37, 0.84, -3.09], "Ge90": [-2.1, 2.16, -2.0], "O97": [-3.37, 1.26, -0.96], "Al209": [-0.1, 3.72, 0.17], "O194": [2.86, -1.49, 1.96], "O126": [3.14, 1.09, 2.06], "O146": [-2.52, 2.33, 2.19], "Ge94": [3.37, 1.77, -1.81], "O105": [3.76, 1.96, -0.06], "O220": [1.22, -0.3, 3.38], "O207": [1.78, 3.02, 2.11], "Al160": [3.72, -2.65, 1.03], "Ge87": [2.13, -1.79, -3.16], "Ge89": [-4.39, -0.31, -1.45], "O100": [-4.59, -1.12, 0.06], "Al229": [3.18, -0.3, 3.29], "Ge83": [-3.38, -1.9, -3.14], "Al123": [1.79, -2.41, 5.21]}, "top, those over 0.1 Å from the start": {"H244": [0.0, 0.0, 0.0], "H243": [-0.38, -0.38, -0.67], "O189": [0.84, 0.51, 1.09], "Ge93": [1.42, -0.1, -1.87], "Al147": [1.04, -0.78, 2.19], "O208": [-0.57, -1.61, 1.9], "Al153": [2.0, 1.81, 0.87], "Al169": [-0.27, -2.83, 0.66], "O234": [1.41, -2.84, 0.15], "O103": [-1.48, -2.94, -0.55], "Ge82": [-0.35, 0.84, -3.27], "Ge90": [-2.02, 2.09, -1.99], "O194": [2.69, -1.45, 2.07], "Ge94": [3.29, 1.68, -1.79], "O105": [3.71, 1.82, -0.06], "O220": [1.19, -0.5, 3.95], "O207": [1.85, 3.11, 2.1], "Al160": [3.35, -2.68, 0.98], "Ge87": [2.22, -1.93, -3.33], "O100": [-4.69, -1.06, 0.06], "Al229": [3.55, -0.34, 3.29], "Al123": [1.73, -2.13, 5.09]}, "end, those over 0.1 Å from the start": {"H244": [-0.05, 0.69, 0.84], "H243": [1.08, -0.6, -0.68], "O189": [0.77, 0.6, 1.33], "Ge93": [1.49, -0.09, -2.05], "Al147": [1.02, -0.89, 2.26], "O208": [-0.61, -1.6, 1.87], "Al153": [2.04, 1.89, 0.89], "O131": [1.04, 2.52, -0.41], "Al169": [-0.31, -2.87, 0.66], "O234": [1.39, -2.86, 0.2], "O103": [-1.51, -2.92, -0.55], "Ge82": [-0.39, 0.84, -3.26], "O97": [-3.32, 1.17, -0.93], "O194": [2.68, -1.43, 2.05], "Ge94": [3.31, 1.66, -1.83], "O105": [3.68, 1.81, -0.06], "O220": [1.18, -0.53, 3.98], "O207": [1.88, 3.17, 2.1], "Al160": [3.34, -2.7, 0.99], "Ge87": [2.29, -1.93, -3.41], "O100": [-4.71, -1.07, 0.08], "Al229": [3.53, -0.33, 3.31], "Al123": [1.73, -2.15, 5.12]}}, "other_routes_in_r²SCAN": ["Its top lies 0.03 eV over the given one's, and in it Ge93–Ge94 also breaks, Ge93–O189 also breaks and Ge94–O131 also forms."], "run_times": ["r²SCAN relaxation in our DFT code (242 atoms): 102 s on 16 vCPUs (AMD EPYC).", "r²SCAN single point with a search for lower states in our DFT code, 5 runs (241 to 243 atoms): 150 to 559 s each on 16 vCPUs (AMD EPYC, Intel Xeon).", "sketches of the reaction's routes from a model of springs: 3 s on 2 vCPUs (AMD EPYC).", "searches for saddles and their ends with a learned potential, and not DFT (243 atoms): 85 s on one shared H100.", "r²SCAN single point in our DFT code, 3 runs (243 atoms): 121 to 262 s each on 16 vCPUs (AMD EPYC, Intel Xeon).", "r²SCAN relaxation of a reaction's end in our DFT code, 7 runs (241 to 243 atoms): 365 to 1,227 s each on 16 vCPUs (AMD EPYC, Intel Xeon).", "r²SCAN elastic band in our DFT code, 2 runs (243 atoms): 2,478 to 2,945 s each on 32 vCPUs (AMD EPYC).", "HSE06 relaxation in our DFT code (242 atoms): 231 s on 32 vCPUs (AMD EPYC).", "HSE06 single point with a search for lower states in our DFT code, 3 runs (242 to 243 atoms): 51 to 56 s each on one H100.", "HSE06 relaxation of a reaction's end in our DFT code, 3 runs (241 to 243 atoms): 29 to 47 s each on one H100.", "HSE06 elastic band in our DFT code (243 atoms): 421 s on one H100.", "HSE06 single point with a search for lower states in our DFT code, 2 runs (241 to 243 atoms): 978 to 2,468 s each on 32 vCPUs (AMD EPYC, Intel Xeon).", "HISS single point with a search for lower states in our DFT code, 3 runs (243 atoms): 62 to 76 s each on one H100.", "HISS single point with a search for lower states in our DFT code (242 atoms): 83 s on one H200.", "HISS single point with a search for lower states in our DFT code (241 atoms): 1,635 s on 32 vCPUs (Intel Xeon).", "RPBE single point with a search for lower states in our DFT code, 5 runs (241 to 243 atoms): 194 to 385 s each on 16 vCPUs (AMD EPYC, Intel Xeon).", "r²SCAN+rVV10 single point with a search for lower states in our DFT code, 5 runs (241 to 243 atoms): 244 to 560 s each on 16 vCPUs (AMD EPYC, Intel Xeon).", "LC-ωPBE single point with a search for lower states in our DFT code, 2 runs (243 atoms): 108 to 168 s each on one H100.", "LC-ωPBE single point with a search for lower states in our DFT code, 3 runs (241 to 243 atoms): 5,202 to 7,113 s each on 32 vCPUs (AMD EPYC, Intel Xeon).", "r²SCAN displacements of hydrogen in our DFT code, 3 runs (243 atoms): 1,144 to 1,832 s each on 16 vCPUs (AMD EPYC, Intel Xeon)."]}